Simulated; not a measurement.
{"formula": "BaCo3(CO3)4", "space_group": "R3", "property": "band gap and magnetic moments under pressure", "method": {"name": "r²SCAN+U (U = 2.3 eV on Co), from cells of slightly less and more volume with the shape and atoms relaxed, at 0 K", "program": "dft", "known_error": "In our tests of r²SCAN on nine mostly stiff crystals without moments, the gap's dE/d ln V was on average 1.0 eV from the measured one and its dE/dP 7 meV per GPa, though a soft crystal's error per GPa can be many times that, and those tests say nothing of a magnet's slopes."}, "notes": ["The remaining notes are on the crystal's structure and ground state.", "In our tests on oxides, the gap in r²SCAN with a U missed measured ones by 0.5 eV on average, and was about as often too wide as too narrow.", "r²SCAN+U can choose the wrong magnetic order, or give one to a crystal that really has none.", "With a U, an order of the d orbitals can distort a crystal far more than it really does."], "caution": "The crystal's structure or ground state is in some doubt; see the notes after the results.", "values": {"gap_slope_with_pressure_meV_per_GPa": 11.9, "gap_slope_with_log_volume_eV": -1.0, "least_direct_gap_slope_with_log_volume_eV": -1.01, "log_moment_slope_with_log_volume": 0.02, "hydrostatic_bulk_modulus_GPa": 83.8}, "structure": {"cell": {"a": 9.68, "c": 8.149}, "sites": [["Ba", "3a", 0, 0, 0], ["Co", "9b", 0.0035, 0.5499, 0.0157], ["C", "3a", 0, 0, 0.5201], ["C", "9b", 0.1193, 0.3385, 0.8503], ["O", "9b", 0.0005, 0.8667, 0.5204], ["O", "9b", 0.0043, 0.5874, 0.5195], ["O", "9b", 0.0094, 0.2044, 0.2144], ["O", "9b", 0.1206, 0.4421, 0.4848]], "relaxed_in": "r²SCAN+U (U = 2.3 eV on Co)", "starting_structure": "a calculated one from the Alexandria database"}, "ground_state": {"method": "r²SCAN+U", "program": "dft", "energy_above_hull_meV_per_atom": 58, "band_gap_eV": 3.37, "magnetic_order": "antiferromagnetic"}, "notes_on_the_results": {"notes": ["With 2% less and more volume (steps of 0.02 in ln V), and the shape and atoms relaxed, in the same magnetic order, the pressure changes by +1.61 and −1.74 GPa, which is a bulk modulus of 83.8 GPa. Each 1% of volume changes a by 0.15% and c by 0.71%.", "The r²SCAN+U gap changes by +23 meV when squeezed and by −17 meV when stretched, so dE/d ln V is −1.00 eV and dE/dP is 11.9 meV per GPa.", "The gap stays direct, so the least direct gap has nearly the same slope.", "The integral of the spin density's size, which is 0.45 μB per atom, changes by −0.04% when squeezed and by +0.03% when stretched, so d ln m/d ln V is 0.02.", "The remaining notes are on the crystal's structure and ground state.", "The crystal's relaxation began in space group R32 with 20 atoms in the primitive cell, and didn't keep that symmetry."]}, "run_times": {"this_property": ["r²SCAN+U relaxation in a fixed cell, 9 runs (40 atoms, 96 k-points, spin-polarised): from 3.2 min (4 steps) to 6.0 min (6 steps) on 16 vCPUs (AMD EPYC), summing to 43 min.", "r²SCAN+U single point with band energies, 3 runs (40 atoms, 96 k-points, spin-polarised): from 2.2 min (bands at 90 k-points) to 2.9 min (bands at 50 k-points) on 16 vCPUs (AMD EPYC), summing to 7.6 min.", "Together these used 14 vCPU-hours."]}}